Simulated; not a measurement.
{"formula": "La8CoNi2Ir", "space_group": "P2/m", "property": "Mössbauer parameters", "of": {"nucleus": "193Ir"}, "method": {"name": "r²SCAN", "program": "dft", "known_error": "These runs use's own PAW data, which differ from the ground state's."}, "notes": ["Spin–orbit coupling is left out, which can move the gradients at and beside Ir. In our tests it moved some heavy elements' by next to nothing, and Bi's in Bi₂Se₃ by over half.", "The remaining notes are on the crystal's structure and ground state.", "r²SCAN puts the magnetic metals Cr, Fe and Co too low in energy beside many of their compounds, so one that has been made can seem unstable, most of all where that element is among its competing phases."], "structure": {"cell": {"a": 6.419, "b": 8.492, "c": 6.816, "beta": 92.28}, "sites": [["La", "2m", 0.3749, 0, 0.2613], ["La", "2n", 0.3821, 0.5, 0.2603], ["La", "4o", 0.1309, 0.2399, 0.7747], ["Co", "1a", 0, 0, 0], ["Ni", "2l", 0.5, 0.25, 0.5], ["Ir", "1b", 0, 0.5, 0]], "relaxed_in": "r²SCAN", "starting_structure": "a calculated one from the Alexandria database"}, "values": {"sites": {"Ir": {"isomer_shift_mm_per_s": 3.53, "quadrupole_splitting_mm_per_s": 4.18, "Vzz_1e21_V_per_m2": 25.1, "asymmetry": 0.71, "Vzz_axis": "along b"}}}, "ground_state": {"method": "r²SCAN", "program": "dft", "energy_above_hull_meV_per_atom": 66, "magnetic_order": "none"}, "notes_on_the_results": {"notes": ["The parameters are for atoms at rest. Velocities are for the γ ray of 73 keV. The splitting has the sign of eQVzz, for the ground level's tabulated quadrupole moment Q of +751 mb (Stone, IAEA, INDC(NDS)-0833, 2021).", "By Löwdin's projections in the DFT code, Ir's d orbitals hold 8.05 electrons, and dxy + dx²−y² − (dxz + dyz)/2 − dz² is +0.03, with z along the axis of Vzz. These counts move charge from anions to cations, so they compare only between sites with like neighbours, and to about 0.03 electron. A positive imbalance makes Vzz more positive, but uneven p orbitals, which aren't counted, often outweigh it.", "The isomer shift is against Ir metal, from the density at the nucleus by a straight line that is fitted to the measured shifts of 7 sites. So few sites make the known error itself unsure, and five of them are complex ions, which we calculated in salts of our own choice."]}, "run_times": {"this_property": ["r²SCAN single point with electric field gradients (12 atoms, 500 k-points): 7.8 min on 4 vCPUs (Intel Xeon).", "r²SCAN single point with electric field gradients on a coarser k-mesh as a check (12 atoms, 240 k-points): 2.8 min on 4 vCPUs (Intel Xeon).", "r²SCAN single point (12 atoms, 240 k-points): 25 s on 16 vCPUs (AMD EPYC).", "Together these used 49 vCPU-minutes."]}}